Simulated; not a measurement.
{"formula": "GeO2", "space_group": "P4_2/mnm", "property": "barrier to an atom's migration", "of": {"atom": "O", "mechanism": "interstitial", "path": "the easiest that leads in all three directions"}, "method": {"name": "r²SCAN in a supercell, on paths from nudged elastic bands in the learned potential PET-MAD", "program": "The DFT code, with UPET 0.3.1 and ASE 3.30 for the paths", "known_error": "For insulators' own interstitials we have compared only four barriers with measurements, and plain r²SCAN was 0.2 to 0.4 eV too low for F in three fluorites, and 0.06 for Ag in AgBr."}, "notes": ["The barrier is the least energy, above the lowest form of one isolated interstitial, at which the hops that were found join into one network in three directions. The energy to make the interstitial, its binding to other defects, and zero-point motion are left out.", "The supercell has 72 atoms and repeats every 8.8 Å, with the crystal's lattice held. The supercell is neutral, but its interstitial may pass charge to the crystal's bands, and a real one may be charged.", "The potential's own figures, the hops' lengths, the neighbours at the saddle and the size corrections come from structures that the learned potential PET-MAD relaxed and DFT didn't. The potential was trained on r²SCAN.", "Each energy has its own size correction, for the strain between the defect and its periodic copies, which the potential finds in a cell of 288 atoms.", "For such a defect a potential can be much farther from DFT than for a simple ion in a salt.", "The search follows a limited number of forms and hops, and can miss a lower path.", "Fixed settings of the search for hops, unless a run says otherwise: BFGS relaxes the defect's forms to 0.015 eV/Å or for 150 steps, whichever comes first. Each hop is first relaxed halfway along, in up to 5 of the roomiest ways past the atoms in between. Only hops that may bear on a barrier, and a few more, get a band, by one of those ways. Another way gets one only if its middle lies below that band's top, so a lower way can be missed. A band starts with 5 to 9 images between its ends, and has springs of 1 eV/Å² and the improved tangent. FIRE moves it to 0.3 eV/Å or for 25 steps, and then, with its top image climbing and looser limits for the others, to 0.04 eV/Å or for 80 steps. A band that passes a resting place is split there. A top image that hasn't settled is then moved on its own, by BFGS. A hop is given up if its ends relax to other places, if over 0.12 eV/Å is left on its top image, or if an atom jumps over 2.2 Å between images. In a larger cell BFGS relaxes each form and saddle to 0.01 eV/Å or for 110 steps, with a saddle kept from moving along its unstable mode, or along its band if none is found. It counts as lost there if its fastest atom's distance to one of its 4 nearest neighbours changes by over 0.3 Å. Any band still running 120 minutes into the search is stopped, and so is any relaxation at 180 minutes.", "Fixed settings of the denser bands in PET-MAD: up to 12 hops that still have no saddle, and may decide the easiest path or the barrier that was asked for, get such bands from two starts, and keep the lower. Those have 7 to 35 images between their ends, whatever number the run has set, and springs of 5 eV/Å². FIRE moves them whole for up to 250 steps, and only then do their top images climb, by BFGS. They are given up 220 minutes into the search, and in this potential the search's other two limits on time are 180 minutes longer than usual.", "Fixed settings of DFT's correction of a hop: it takes up to 10 quasi-Newton steps, which start from the potential's force constants and move no atom over 0.2 Å. They end once the next is predicted to change the energy by under 0.02 eV, or 0.06 after the last that is allowed, and that change is added. A saddle whose first forces reach 0.15 eV/Å (rms) is also tested by a step off it, if any step is left.", "The remaining notes are on the crystal's structure and ground state.", "The gap in r²SCAN is typically 20 to 30% too narrow, by our tests."], "caution": "Some of these results are doubtful; see the notes after them.", "structure": {"cell": {"a": 4.411, "c": 2.87}, "sites": [["Ge", "2a", 0, 0, 0], ["O", "4f", 0.306, 0.306, 0]], "relaxed_in": "r²SCAN", "starting_structure": "a calculated one from the Materials Project"}, "values": {"barrier_in_all_three_directions_eV": 0.32, "hops_calculated_in_DFT": [{"between": "form A and form A", "atoms_move_by_Å": [2.57, 0.84], "saddle_above_the_lowest_form_eV": 0.32}], "neighbours_of_the_atom_that_moves_farthest": {"at_the_limiting_saddle": "2 Ge at 1.81 to 2.02 Å and 1 O at 1.45 Å", "nearest_other_atom_there": "O at 2.23 Å", "nearest_Ge_there_had_they_not_moved": "1.66 to 1.99 Å"}, "size_correction_in_the_barrier_eV": 0.01, "by_the_learned_potential_alone": {"barrier_in_all_three_directions_eV": 0.29, "energies_along_the_limiting_hop_without_size_correction_eV": [0.0, 0.14, 0.27, 0.23, 0.21, 0.28, 0.23, 0.07, 0.0, 0.0, 0.26, 0.22, 0.0], "limiting_hop_bows_by_Å": 0.6}}, "ground_state": {"method": "r²SCAN", "program": "dft", "energy_above_hull_meV_per_atom": 0, "magnetic_order": "none"}, "notes_on_the_results": {"notes": ["As the potential relaxes it, without DFT, the interstitial can rest in several forms. Form A is at (0.21, 0.42, 0.18), with 1 Ge at 1.77 Å and 1 O at 1.45 Å. Form B, which is 0.22 eV higher, is at (0.10, 0.35, 0.00), with 1 Ge at 1.79 Å and 1 O at 1.41 Å.", "The path passes a resting place that DFT didn't calculate, and that the potential, on a structure that it alone relaxed, puts within 0.21 eV of the lowest form. If DFT had it lower than that form, the barrier would be higher by the difference. For the interstitial and the saddle, DFT's energy is that of a structure which the potential relaxed and DFT didn't, since DFT's forces on it were already small. The path also needs 1 other kind of hop, with a lower saddle, which this calculation left to the potential.", "In the potential, and before any correction for the cell's size, the limiting hop has a resting place on the way, 0.28 eV below the saddle.", "The interstitial and the saddle were both started with a spin, and ended with none.", "On the potential's interstitial and saddle, r²SCAN found forces of 0.08 eV/Å (rms), for which the change from relaxing, under 0.02 eV, was only estimated.", "Of 40 candidate hops, the potential has a finished band for 25. The search dropped 12 of the 40 beforehand, for lying over about 5 eV halfway or for sliding to another resting place. With no correction for the cell's size, it has the limiting hop's top at 0.28 eV. The lowest hops that this calculation left to the potential are one from form A to form A, in which 2 atoms move together, by 0.84 and 0.84 Å, with its top at 0.03 eV; one from form A to form B, in which 2 atoms move together, by 0.92 and 0.84 Å, at 0.27 eV; one from form B to form B, in which 2 atoms move together, by 0.92 and 0.92 Å, at 0.27 eV. Those with no finished band include one from form B to form B, in which 2 atoms move, by 2.51 and 0.92 Å, whose roughly relaxed middle lies at 0.45 eV.", "The easiest path takes 0.32 eV, by a calculation that rests partly on structures which only the potential relaxed.", "In the supercell the potential has 0.28 eV for the saddle that limits its own easiest path, and on the same structures, with no atom moved, a second potential, PET-OMat, has 0.28 eV.", "The remaining notes are on the crystal's structure and ground state.", "The crystal's relaxation began in space group Pnnm with 6 atoms in the primitive cell, and ended within 0.03 Å of the higher symmetry of space group P4_2/mnm."]}, "run_times": {"this_property": ["The learned potential PET-MAD, relaxations and nudged elastic bands for an interstitial's hops, then single points of the smaller cell in PET-OMat (73 atoms, at least 25 paths, minima and saddles relaxed again with 289 atoms): 3.1 h on 16 vCPUs (Intel Xeon).", "The learned potential PET-MAD, finite-difference Hessian to precondition DFT's steps, 2 runs (73 atoms): 65 to 71 s each on 4 vCPUs (AMD EPYC).", "r²SCAN single point, 2 runs (73 atoms, 1 k-point, spin-polarised): 29 to 30 s each on 4 vCPUs (AMD EPYC).", "Together these used 50 vCPU-hours."]}}